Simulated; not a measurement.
{"formula": "Sr5Se4S", "space_group": "I4/mmm", "property": "lattice thermal conductivity", "of": {"temperature_K": 600}, "method": {"name": "the phonons' Boltzmann equation with three-phonon, four-phonon and isotope scattering, and wave-like tunnelling between branches, on forces from r²SCAN+rVV10", "program": "The DFT code, phono3py 4.13 and FourPhonon 1.3, with our own scripts for the force constants", "known_error": "In our test of r²SCAN near 300 K on 44 crystals that are bonded in three dimensions, it lay typically 13% above single crystals' measured values and 50% above polycrystals', and one in ten was off by a factor of 2."}, "notes": ["Se and S are ordered here on sites with like surroundings, over which a real sample may mix them at random. The conductivity is the ordered model's. Scattering by disorder is left out, so the disordered alloy's may be several times lower, above all where it mixes unlike masses.", "The conductivity is a mean over directions, for the perfect lattice as it is at 0 K, whether or not that survives to this temperature.", "The force constants were fitted to the forces in 82 randomly displaced supercells, with Born charges found by perturbation theory with r²SCAN.", "The strongest bonds set the cubic forces' share, which says little of a loosely held atom.", "The carriers' medians are weighted by the heat that each mode carries, and that of the free path needn't be the product of the other two. These medians follow whichever modes still carry the heat, so more scattering can raise them.", "Branches are counted from the lowest at each wavevector.", "The phonons' mesh has 1,014 wavevectors, and a listed mode's share of the heat is that of all its equivalent wavevectors together. The modes nearest Γ also stand for the longer waves that the mesh misses, so their shares, and those of the lowest frequencies, depend on the mesh. The four-phonon rates are sampled at random, so the lifetime and share of a mode that is scattered mostly that way can be far off.", "Tunnelling between branches is in the conductivity, and is left out of the shares of the heat and of the medians.", "An element's sites are numbered in the order in which the structure lists them.", "Wavevectors q are in the reciprocal axes of the conventional cell.", "The remaining notes are on the crystal's structure and ground state.", "The gap in r²SCAN+rVV10 is typically 20 to 30% too narrow, by our tests."], "values": {"conductivity_W_per_m_K": 4.7, "conductivity_by_axis_W_per_m_K": {"a": 5.2, "b": 5.2, "c": 3.8}, "isotopically_pure_conductivity_W_per_m_K": 4.8, "conductivity_in_100_nm_grains_W_per_m_K": 3.5, "conductivity_by_axis_within_one_100_nm_grain_W_per_m_K": {"a": 3.9, "b": 3.9, "c": 2.6}, "frequency_below_which_heat_is_carried_in_100_nm_grains_cm-1": {"50%": 76, "90%": 126}, "percent_of_heat_by_the_lowest_three_branches_in_100_nm_grains": 40, "lattice_thermal_diffusivity_mm2_per_s": 3.4, "isochoric_heat_capacity_MJ_per_m3_K": 1.38, "heat_carriers": {"median_free_path_nm": 17, "median_speed_km_per_s": 2.2, "median_lifetime_ps": 8.2, "percent_of_heat_capacity_that_carries_half_the_heat": 4.2}, "frequency_below_which_heat_is_carried_cm-1": {"50%": 65, "90%": 119}, "percent_of_heat_by_frequency_cm-1": {"0 to 20": 12, "20 to 40": 19, "40 to 60": 16, "60 to 80": 18, "80 to 100": 17, "100 to 120": 9, "120 to 140": 6, "over 140": 4}, "percent_of_heat_by_branch": {"1": 26, "2": 14, "3": 13, "4": 5, "5": 6, "6": 5, "7 to 30": 32}, "modes_that_carry_the_most_heat": [{"branch": 1, "at": "q = (1/13, 0, 0)", "equivalent_wavevectors": 4, "frequency_cm-1": 14, "speed_km_per_s": 2.3, "lifetime_ps": 230, "percent_of_heat": 3.3}, {"branch": 3, "at": "q = (1/13, 0, 1/3)", "equivalent_wavevectors": 8, "frequency_cm-1": 29, "speed_km_per_s": 4.2, "lifetime_ps": 42, "percent_of_heat": 3.2}, {"branch": 1, "at": "q = (1/13, 1/13, 1/3)", "equivalent_wavevectors": 8, "frequency_cm-1": 20, "speed_km_per_s": 2.2, "lifetime_ps": 140, "percent_of_heat": 2.6}, {"branch": 1, "at": "q = (0, 0, 1/3)", "equivalent_wavevectors": 2, "frequency_cm-1": 8, "speed_km_per_s": 2.3, "lifetime_ps": 510, "percent_of_heat": 1.8}, {"branch": 2, "at": "q = (0, 0, 1/3)", "equivalent_wavevectors": 2, "frequency_cm-1": 8, "speed_km_per_s": 2.3, "lifetime_ps": 510, "percent_of_heat": 1.8}, {"branch": 1, "at": "q = (1/13, 1/13, 0)", "equivalent_wavevectors": 4, "frequency_cm-1": 18, "speed_km_per_s": 2.2, "lifetime_ps": 170, "percent_of_heat": 1.7}, {"branch": 1, "at": "q = (1/13, 1/13, 2/3)", "equivalent_wavevectors": 8, "frequency_cm-1": 25, "speed_km_per_s": 2.2, "lifetime_ps": 100, "percent_of_heat": 1.6}, {"branch": 2, "at": "q = (1/13, 1/13, 0)", "equivalent_wavevectors": 4, "frequency_cm-1": 19, "speed_km_per_s": 2.2, "lifetime_ps": 130, "percent_of_heat": 1.3}], "heat_capacity_weighted_anharmonic_linewidth_percent_of_frequency": 2.4, "that_linewidth_without_four_phonon_scattering_percent": 1.3, "cubic_forces_at_classical_thermal_displacements_percent_of_harmonic": 24, "four_phonon_percent_of_heat_carrying_phonons_scattering": 20, "tunnelling_percent_of_conductivity": 8}, "structure": {"cell": {"a": 4.384, "c": 30.978}, "sites": [["Sr", "2a", 0, 0, 0], ["Sr", "4e", 0, 0, 0.1998], ["Sr", "4e", 0, 0, 0.4022], ["Se", "4e", 0, 0, 0.0992], ["Se", "4e", 0, 0, 0.3008], ["S", "2b", 0, 0, 0.5]], "relaxed_in": "r²SCAN+rVV10", "starting_structure": "a calculated one from the Alexandria database"}, "ground_state": {"method": "r²SCAN+rVV10", "program": "dft", "energy_above_hull_meV_per_atom": 7, "magnetic_order": "none"}, "notes_on_the_results": {"notes": ["The conductivity would be 37% higher without four-phonon scattering, and 2% lower in the relaxation-time approximation.", "Our own correction for the longest sound waves, which phono3py's mesh samples poorly, gives 6% of the conductivity.", "The grains' walls are taken to scatter every phonon. The conductivity in grains includes 0.37 W/(m K) of tunnelling, which was calculated again with the walls' scattering added to the modes' widths. The values by axis within one grain include tunnelling.", "Tunnelling isn't calculated again for the mean values without four-phonon scattering and with one isotope of each element, but is held at 0.37 W/(m K).", "By the fitted force constants, the lowest optical mode at Γ is 44 cm⁻¹, moving the atoms mostly perpendicular to c, with 52% of its kinetic energy on Sr (37% on Sr3 and 16% on Sr2) and 48% on Se (34% on Se1 and 14% on Se2); and the lowest mode of the waves that double the cell, at the zone-boundary point q = (0, 0, 1), is 24 cm⁻¹, moving the atoms mostly perpendicular to c, with 53% of its kinetic energy on Sr (40% on Sr2 and 13% on Sr3) and 47% on Se (35% on Se2 and 12% on Se1). Under 40 cm⁻¹ the fit can be off by tens of cm⁻¹, and can hide a weak instability. A mode can be low because its atoms are heavy, so these shares needn't show which atom is held most loosely.", "A separate calculation of its harmonic spectrum, by frozen waves, found no imaginary mode at its own wavevectors."]}, "run_times": {"this_property": ["Drawing of randomly displaced supercells: 1 s on 4 vCPUs (AMD EPYC).", "r²SCAN+rVV10 single point, 76 runs: from 5 s (40 atoms, 4 k-points) to 39 s (50 atoms, 18 k-points) on 16 vCPUs, summing to 14 min.", "r²SCAN+rVV10 single point, 10 runs (30 atoms, 6 k-points): 16 to 26 s each on 4 vCPUs (AMD EPYC), summing to 3.5 min.", "r²SCAN DFPT permittivity and Born charges with their ground state (10 atoms, 49 k-points, further k-points of its own for the field's response): 18 s on 16 vCPUs (AMD EPYC).", "phono3py and FourPhonon, phonon Boltzmann transport with three-phonon scattering and randomly sampled four-phonon processes, after a fit of force constants to given forces (10 atoms, 1,014 three-phonon q-points): 4.6 min on 16 vCPUs (AMD EPYC).", "Together these used 5.4 vCPU-hours."]}}